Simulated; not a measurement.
{"formula": "Hf2V3Si4", "space_group": "P2_1/c", "property": "Bader charges", "method": {"name": "r²SCAN, with Bader's analysis of the density", "program": "our DFT code", "known_error": "In our tests on over 100 crystals, our DFT code's and VASP's mean charges of an element differed by 0.01 e in the median, and by about 0.3 e at most, in perchlorates, where our DFT code's match a calculation with all the electrons."}, "notes": ["Sites are numbered by element in the order of the structure's list, and are given only where an element's atoms differ by 0.05 e or more.", "A Bader charge is not an oxidation state: in a salt it's usually smaller, and in an alloy it also counts how the atoms share the space.", "Our own script averages the atoms' charges, and gives any maximum of the density on a bond between two like atoms of a non-metal or metalloid to those atoms.", "Electrons between the atoms, as in an electride, count as an atom's unless the density has a maximum there.", "The values leave out spin–orbit coupling."], "structure": {"cell": {"a": 6.573, "b": 6.565, "c": 6.452, "beta": 109.58}, "sites": [["Hf", "4e", 0.3105, 0.1704, 0.4405], ["V", "2a", 0, 0, 0], ["V", "4e", 0.2476, 0.6714, 0.2527], ["Si", "4e", 0.0014, 0.1285, 0.6311], ["Si", "4e", 0.4192, 0.541, 0.6407]], "relaxed_in": "r²SCAN", "starting_structure": "a calculated one from the Alexandria database"}, "values": {"mean_charges_e": {"Hf": 1.45, "V": 0.82, "Si": -1.34}, "charges_of_unlike_sites_e": {"Si1": -1.3, "Si2": -1.38}, "mean_basin_volumes_Å3": {"Hf": 13.7, "V": 10.7, "Si": 17.9}}, "ground_state": {"method": "r²SCAN", "program": "our DFT code", "energy_above_hull_meV_per_atom": 0, "magnetic_order": "none"}, "run_times": {"this_property": ["Our DFT code, r²SCAN single point with Bader charges (18 atoms, 352 k-points): 28 s on 16 vCPUs (AMD EPYC)."]}}